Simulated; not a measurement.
{"formula": "PbGeS3", "space_group": "P2_1/c", "property": "band gap", "method": {"name": "HSE06, without phonons or spin–orbit coupling, but for the values that name the coupling", "program": "dft", "known_error": "In our tests on 150 semiconductors to which it gave 1 to 4 eV, HSE06 missed the measured gap by 0.3 eV on average, and was up to about 1 eV too narrow in ionic ones."}, "notes": ["The change that spin–orbit coupling makes to the gap is from HSE06 made self-consistent with it.", "In our tests on 16 gaps under 4 eV, HSE06 with the coupling was 0.2 eV narrower than measured on average, and it can be 1 eV narrower in an ionic crystal.", "Coordinates of k are in the reciprocal axes of the conventional cell."], "caution": "The crystal's structure or ground state is in some doubt; see the notes after the results.", "structure": {"cell": {"a": 7.247, "b": 10.397, "c": 6.853, "beta": 105.4}, "sites": [["Pb", "4e", 0.1389, 0.0809, 0.2805], ["Ge", "4e", 0.3187, 0.7055, 0.4916], ["S", "4e", 0.0573, 0.6785, 0.9135], ["S", "4e", 0.2312, 0.5064, 0.4135], ["S", "4e", 0.4862, 0.2187, 0.6902]], "relaxed_in": "r²SCAN+rVV10", "starting_structure": "a calculated one from the Materials Project"}, "values": {"band_gap_eV": 2.7, "gap_type": "indirect", "valence_top_at": "zone-boundary point k = (0.5, 0, 0)", "conduction_bottom_at": "Γ", "least_direct_gap_eV": 2.88, "least_direct_gap_at": "Γ", "band_gap_with_spin_orbit_eV": 2.63, "gap_type_with_spin_orbit": "indirect, but nearly direct", "least_direct_gap_with_spin_orbit_eV": 2.65}, "measured": ["Measured: band gap 2.4 eV (monoclinic).", "Measured: band gap 2.57 eV (monoclinic)."], "ground_state": {"method": "r²SCAN+rVV10", "program": "dft", "energy_above_hull_meV_per_atom": 0, "band_gap_eV": 2.14, "band_gap_with_spin_orbit_eV": 2.1, "magnetic_order": "none"}, "notes_on_the_results": {"notes": ["The remaining notes are on the crystal's structure and ground state.", "Learned potentials relaxed some other structures of this formula and put them higher, and DFT didn't calculate them, so one may still be lower."]}, "run_times": {"this_property": ["HSE06 single point with band energies (20 atoms, 24 k-points, bands at 4 k-points): 34 s on 32 vCPUs (AMD EPYC).", "HSE06 single point (20 atoms, 8 k-points): 13 s on 16 vCPUs (AMD EPYC).", "HSE06+SOC single point (20 atoms, 8 k-points): 80 s on 16 vCPUs (AMD EPYC).", "Together these used 43 vCPU-minutes."]}}